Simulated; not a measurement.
{"formula": "Y3CoGa5", "space_group": "P-62m", "property": "optical response and colour of a metal", "method": {"name": "r²SCAN", "program": "dft", "known_error": "In our tests on 21 metals, its reflectance near 633 nm missed the measured one by 4 percentage points in the median, but by 19 to 28 in copper, TiN and AuAl₂, and in an earlier test by 38 in VN."}, "notes": ["The spectrum is that of independent particles, without local fields or spin–orbit coupling. The free electrons' damping isn't calculated, but taken as 0.1 eV. The transitions between bands are smeared by 0.1 eV, and their lifetimes, which would smooth peaks and dips, are left out.", "A reflectance is a flat surface's at normal incidence, and the colour is that of its mirror reflection in daylight. They and ε are means over polarisations. The film is free-standing and has that mean ε, and the sunlight is AM1.5G. The sphere is far smaller than the wavelength, and a value for a range is a mean over photon energy. The dip is the lowest clear local minimum from 390 to 750 nm, and its place is only rough.", "The lowest plasmon is taken as the first energy at which ε₁ rises through zero with an ε₂ under 2, or under 5 if that zero is sharp. The strongest peak of energy loss can lie far higher. Over 8 eV ε₁ often grazes zero, so the plasmon can be many eV wide, and another zero could have counted. Its energy hasn't been tested against measurement.", "The remaining notes are on the crystal's structure and ground state.", "r²SCAN puts the magnetic metals Cr, Fe and Co too low in energy beside many of their compounds, so one that has been made can seem unstable, most of all where that element is among its competing phases."], "structure": {"cell": {"a": 6.864, "c": 4.216}, "sites": [["Y", "3f", 0.4002, 0, 0], ["Co", "1a", 0, 0, 0], ["Ga", "2d", "1/3", "2/3", 0.5], ["Ga", "3g", 0.7698, 0, 0.5]], "relaxed_in": "r²SCAN", "starting_structure": "a calculated one from the Open Quantum Materials Database"}, "values": {"unscreened_plasma_energy_of_free_electrons_eV": 2.98, "least_unscreened_plasma_energy_over_polarisations_eV": 2.8, "polarisation_of_plasmon_and_onset": "none, as they are those of the mean ε", "lowest_plasmon_eV": 14.32, "interband_onset_eV": null, "reflectance_percent": {"450 nm": 50, "550 nm": 51, "633 nm": 56, "650 nm": 55}, "permittivity_at_633_nm": {"ε1": 3.4, "ε2": 26}, "dip_in_reflectance": {"wavelength_nm": 440, "reflectance_percent": 50}, "interband_ε2": {"0.5 eV": 40, "0.75 eV": 29, "1 eV": 29, "1.25 eV": 20, "1.5 eV": 22, "2 eV": 25, "3 eV": 20, "5 eV": 9.0}, "colour_CIELAB": {"L*": 77, "a*": 2, "b*": 2, "C*": 3}, "sunlight_absorbed_by_an_opaque_piece_percent": 46, "daylight_through_a_10_nm_film_percent": 21, "width_of_hyperbolic_range_eV": 0.0, "absorption_of_a_small_sphere_in_water_um2_per_um3": {"400 to 700 nm": 12, "700 to 1350 nm": 4.5}, "mean_interband_ε2_from_800_to_2500_nm": 27}, "ground_state": {"method": "r²SCAN", "program": "dft", "energy_above_hull_meV_per_atom": 26, "magnetic_order": "none"}, "notes_on_the_results": {"notes": ["The free electrons' plasma energy is 2.98 eV (3.1 across c and 2.8 along c). The mean ε₁ first rises through zero at 0.65 eV, but with an ε₂ of 36 that is too damped to count as a plasmon. The lowest zero that is sharp, or has little loss, is the plasmon at 14.32 eV.", "Up to 8 eV, the mean ε₂ of the transitions between bands has a local peak of 27 at 1.7 eV. It is already over 1 at 0.3 eV, the lowest energy that is looked at, so no onset is given. A clear window, in which it stays under 1 just above the plasmon, is looked for only where the plasmon lies under 5 eV.", "At 633 nm, depending on the polarisation, it reflects 58% across c and 50% along c, a contrast of 8 points.", "The absorption of a small sphere of it in water has no strong, clear peak between 0.5 and 5 eV, but rises to 60 μm² per μm³ by 5 eV. The sphere's plasmon needs ε₁ near −3.5 and a small ε₂.", "From 3.37 eV to 4.87 eV, ε₁ is negative for one polarisation and positive for another, and that is the widest of several such stretches. But to count as hyperbolic it has to be larger in size than ε₂ in both, and no such range is 0.05 eV wide. Within that stretch it comes nearest at 3.68 eV, where ε is −3.8 + 15i across c and 2.2 + 11i along c."]}, "run_times": {"this_property": ["r²SCAN single point with independent-particle optics (9 atoms, 490 k-points, 129 bands, k·p interpolation between the k-points): 91 s on 4 vCPUs (AMD EPYC)."]}}